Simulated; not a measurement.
{"formula": "Zn2Si2AsP3", "space_group": "C2", "property": "shifts of the vibrations at Γ with pressure", "method": {"name": "harmonic modes at Γ, from force constants by perturbation theory in r²SCAN, in cells with 2% less and more volume, with the shape and atoms relaxed", "program": "The DFT code, with our own scripts for the modes and their slopes", "known_error": "In our tests on 14 insulators without moments, half of 62 measured slopes, all under 10 cm⁻¹ per GPa, were met within 0.4, and nine in ten within 1.1."}, "notes": ["A Grüneisen parameter is −d ln ν/d ln V, and a slope is that times the frequency over the bulk modulus, both at zero pressure and 0 K.", "In our tests, two codes' Grüneisen parameters differed by up to 0.15 for lines above 170 cm⁻¹, and mostly by up to 0.4 for those from 90 to 150, and none under 90 was compared. For a line near 90 cm⁻¹ that pressure softens fast, they were −5.9 and −4.4.", "Polar modes are taken at their transverse frequencies.", "The cell's angles change too, so the axes' changes needn't add up to the volume's.", "The remaining notes are on the crystal's structure and ground state.", "The gap in r²SCAN is typically 20 to 30% too narrow, by our tests."], "values": {"highest_mode_slope_cm-1_per_GPa": 7.2, "highest_mode_gruneisen_parameter": 1.33, "least_gruneisen_parameter_of_modes_from_50_cm-1": -0.7, "modes": [{"frequency_cm-1": 100, "symmetry": "B", "allowed_in": "Raman and infrared", "gruneisen_parameter": -0.7, "slope_cm-1_per_GPa": -0.8, "kinetic_energy_and_motion": "Zn 66%, P 16%"}, {"frequency_cm-1": 102, "symmetry": "A", "allowed_in": "Raman and infrared", "gruneisen_parameter": -0.5, "slope_cm-1_per_GPa": -0.6, "kinetic_energy_and_motion": "Zn 68%"}, {"frequency_cm-1": 130, "symmetry": "A", "allowed_in": "Raman and infrared", "gruneisen_parameter": 0.5, "slope_cm-1_per_GPa": 0.8, "kinetic_energy_and_motion": "Zn 80%"}, {"frequency_cm-1": 138, "symmetry": "B", "allowed_in": "Raman and infrared", "gruneisen_parameter": 0.4, "slope_cm-1_per_GPa": 0.6, "kinetic_energy_and_motion": "Zn 45%, As 26%, Si 19%"}, {"frequency_cm-1": 167, "symmetry": "B", "allowed_in": "Raman and infrared", "gruneisen_parameter": 0.3, "slope_cm-1_per_GPa": 0.6, "kinetic_energy_and_motion": "Zn 29%, Si 28%, P 25%"}, {"frequency_cm-1": 184, "symmetry": "A", "allowed_in": "Raman and infrared", "gruneisen_parameter": 0.55, "slope_cm-1_per_GPa": 1.1, "kinetic_energy_and_motion": "Zn 39%, P 30%, Si 29%"}, {"frequency_cm-1": 223, "symmetry": "A", "allowed_in": "Raman and infrared", "gruneisen_parameter": 1.05, "slope_cm-1_per_GPa": 2.6, "kinetic_energy_and_motion": "As 41%, Zn 35%"}, {"frequency_cm-1": 235, "symmetry": "B", "allowed_in": "Raman and infrared", "gruneisen_parameter": 1.45, "slope_cm-1_per_GPa": 3.8, "kinetic_energy_and_motion": "As 65%, Zn 30%"}, {"frequency_cm-1": 250, "symmetry": "B", "allowed_in": "Raman and infrared", "gruneisen_parameter": 1.32, "slope_cm-1_per_GPa": 3.7, "kinetic_energy_and_motion": "P 34%, Zn 34%, Si 26%"}, {"frequency_cm-1": 294, "symmetry": "A", "allowed_in": "Raman and infrared", "gruneisen_parameter": 1.05, "slope_cm-1_per_GPa": 3.4, "kinetic_energy_and_motion": "P 54%, Si 22%"}, {"frequency_cm-1": 316, "symmetry": "B", "allowed_in": "Raman and infrared", "gruneisen_parameter": 1.33, "slope_cm-1_per_GPa": 4.7, "kinetic_energy_and_motion": "P 74%"}, {"frequency_cm-1": 320, "symmetry": "A", "allowed_in": "Raman and infrared", "gruneisen_parameter": 1.61, "slope_cm-1_per_GPa": 5.8, "kinetic_energy_and_motion": "P 81%, Zn 19%"}, {"frequency_cm-1": 332, "symmetry": "A", "allowed_in": "Raman and infrared", "gruneisen_parameter": 0.91, "slope_cm-1_per_GPa": 3.4, "kinetic_energy_and_motion": "P 70%, Si 20%"}, {"frequency_cm-1": 334, "symmetry": "B", "allowed_in": "Raman and infrared", "gruneisen_parameter": 1.21, "slope_cm-1_per_GPa": 4.5, "kinetic_energy_and_motion": "P 80%"}, {"frequency_cm-1": 348, "symmetry": "B", "allowed_in": "Raman and infrared", "gruneisen_parameter": 1.19, "slope_cm-1_per_GPa": 4.6, "kinetic_energy_and_motion": "P 74%"}, {"frequency_cm-1": 422, "symmetry": "A", "allowed_in": "Raman and infrared", "gruneisen_parameter": 1.2, "slope_cm-1_per_GPa": 5.6, "kinetic_energy_and_motion": "Si 73%, P 21%; stretches Si–As"}, {"frequency_cm-1": 432, "symmetry": "B", "allowed_in": "Raman and infrared", "gruneisen_parameter": 1.39, "slope_cm-1_per_GPa": 6.7, "kinetic_energy_and_motion": "Si 51%, P 43%; stretches Si–P and Si–As"}, {"frequency_cm-1": 456, "symmetry": "B", "allowed_in": "Raman and infrared", "gruneisen_parameter": 1.22, "slope_cm-1_per_GPa": 6.2, "kinetic_energy_and_motion": "Si 60%, P 39%; stretches Si–P"}, {"frequency_cm-1": 457, "symmetry": "A", "allowed_in": "Raman and infrared", "gruneisen_parameter": 1.39, "slope_cm-1_per_GPa": 7.1, "kinetic_energy_and_motion": "Si 61%, P 39%; stretches Si–P"}, {"frequency_cm-1": 476, "symmetry": "A", "allowed_in": "Raman and infrared", "gruneisen_parameter": 1.29, "slope_cm-1_per_GPa": 6.9, "kinetic_energy_and_motion": "Si 55%, P 44%; stretches Si–P"}, {"frequency_cm-1": 484, "symmetry": "B", "allowed_in": "Raman and infrared", "gruneisen_parameter": 1.33, "slope_cm-1_per_GPa": 7.2, "kinetic_energy_and_motion": "Si 51%, P 49%; stretches Si–P"}], "bulk_modulus_GPa": 89, "percent_change_of_axes_for_1_percent_of_volume": {"a": 0.33, "b": 0.33, "c": 0.34}}, "structure": {"cell": {"a": 11.868, "b": 5.424, "c": 5.442, "beta": 116.99}, "sites": [["Zn", "4c", 0.1287, 0, 0.8703], ["Si", "4c", 0.1268, 0.5136, 0.3822], ["As", "2a", 0, 0.2696, 0], ["P", "2b", 0, 0.7427, 0.5], ["P", "4c", 0.2499, 0.7595, 0.268]], "relaxed_in": "r²SCAN", "starting_structure": "a calculated one from the Materials Project"}, "ground_state": {"method": "r²SCAN", "program": "dft", "energy_above_hull_meV_per_atom": 4, "magnetic_order": "none"}, "notes_on_the_results": {"notes": ["A separate calculation of its harmonic spectrum, by frozen waves, found no imaginary mode at its own wavevectors."]}, "run_times": {"this_property": ["r²SCAN relaxation in a fixed cell, 7 runs (8 atoms, 245 k-points): from 9 s (3 steps) to 21 s (5 steps) on 16 vCPUs (AMD EPYC), summing to 96 s.", "r²SCAN DFPT Γ-point phonons with their ground state, 3 runs (8 atoms, 128 k-points): 22 to 31 s each on 16 vCPUs, summing to 77 s.", "Together these used 46 vCPU-minutes."]}}